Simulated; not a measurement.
{"material": "GaN with Li on 4.17% of the cation sites and Ta on 4.17% of the cation sites, stress-free", "series": ["GaN with 2 Li on cation sites and 2 X on cation sites, in a cell of 48 formula units, stress-free: the element X changes", "GaN with n Li on cation sites and n Ta on cation sites, in a cell of 48 formula units, stress-free: the number n changes"], "method": "Plane-wave PAW DFT in our DFT code, with static nuclei, in a neutral periodic cell of 48 formula units, Ga44Li2Ta2N48. Structures were searched with the learned potential PET-MAD, which also proposed the steps, and relaxed on r²SCAN+rVV10's forces at the k-point (¼, ¼, ¼). Values in r²SCAN, PBEsol and LDA are each relaxed again in that functional, on its own lattice, and HSE06's are single points on the r²SCAN+rVV10 structures. Energies, gaps and charges are taken on four k-points that include Γ, after a search for lower electronic states, which also tries spin in the main method, and in the others if the gap is narrow. A gap is between the last filled and the first empty level there, a defect's included. The smooth cutoff is centred at 570 eV, or 510 eV in HSE06. The cell's size and c/a are free, and it keeps its hexagonal shape. The cations are in one fixed quasi-random arrangement. Coordinations are Hoppe's effective ones, with their weighted bond lengths. The dopants' and vacancies' sites aren't searched again in the reversed state, so it can differ in energy. Uniform reversal is a climbing elastic band on which the columns of atoms along c are held in step. The atoms are otherwise free. A barrier is its top over the starting state. That top wasn't tested for a second unstable direction, so a lower way may lie beside it. The polarisation is half the charge that a reversal moves along c, by Berry phases. Those phases, and the images' and the reversed state's energies, are at (¼, ¼, ¼). The steepest slope is the field along c at which the band's own path would run downhill throughout. Nothing is relaxed in a field, so it only estimates the intrinsic coercive field. Real films switch by nuclei and moving walls, at lower fields. The free path holds no atoms, and its barrier depends on the cell's size. It was searched with PET-MAD, on which its way between the saddles rests. The other methods have only the saddle that is highest in the main one.", "known_errors": ["The checks against measurements give mean differences, for r²SCAN+rVV10 unless another method is named. Our marks were set beforehand. A value's is in brackets, and changes between compositions or stresses have to be within 50% of their size, with 80% going the right way.", "The polarisation, against the remanent one of AlScN, AlBN, AlYN, AlGdN, GaScN and ZnMgO films: 7% off on 15 values (mark 10%); the changes are 37% off; 6 of 6 go the right way. This met our marks.", "The steepest slope of a uniform reversal's energy against its polarisation, in stress-free cells, against alloy films' coercive fields: 4.0 times as large on 9 values (mark 50%). This missed our marks. In clamped AlScN it's 6 times. Films switch by nuclei and moving walls.", "That slope's relative changes, against those of coercive fields: the changes are 39% off; 12 of 14 go the right way. This met our marks.", "Barriers have no measured values. Other dopants weren't checked, nor the effects of vacancies.", "VASP's r²SCAN+rVV10 differs by 1% on 6 barriers (of 228 meV per formula unit on average).", "In undoped crystals, on 24 barriers (of 409 meV per formula unit on average), the differences from the RPA are 3% for r²SCAN+rVV10, 4% for r²SCAN, 8% for PBEsol, 4% for LDA and 2% for HSE06.", "The free path is searched twice, the second time harder, and the lower sound one is kept. ", "Our DFT code warns that the Berry phases' mesh is coarse, but 2×2×4 k-points changed 7 polarisations by 0.2% at most.", "Another quasi-random arrangement of the dopants changed 12 uniform barriers by 4% on average, and 19 meV per formula unit at most."], "starting_state": {"r²SCAN+rVV10": {"a_A": 3.193, "c_A": 5.178, "c_over_a": 1.622, "mean_u": 0.3777, "least_and_most_buckling_of_a_column_A": [0.58, 0.66], "volume_per_cation_site_A3": 22.85, "by_element": {"Ga": {"coordination": 3.9, "bond_A": 1.943, "bader_charge_e": 1.67}, "Li": {"coordination": 3.9, "bond_A": 2.036, "bader_charge_e": 0.88}, "Ta": {"coordination": 4.0, "bond_A": 1.944, "bader_charge_e": 2.52}, "N": {"coordination": 4.0, "bond_A": 1.948, "bader_charge_e": -1.67}}}, "gap_eV": {"r²SCAN+rVV10": 2.14, "HSE06": 3.02}}, "uniform_reversal": {"by the layered hexagonal structure": {"motion": "Each buckled layer flattens, and buckles the other way.", "barrier_meV_per_formula_unit": {"r²SCAN+rVV10": 384.8, "r²SCAN": 391.3, "PBEsol": 365.0, "LDA": 377.8, "HSE06": 385.7}, "polarisation_uC_per_cm2": {"r²SCAN+rVV10": 132.2, "r²SCAN": 131.6, "PBEsol": 131.8, "LDA": 134.5}, "steepest_slope_as_a_field_there_and_back_MV_per_cm": {"r²SCAN+rVV10": [33.6, 31.5], "r²SCAN": [33.0, 31.4], "PBEsol": [32.0, 29.9], "LDA": [33.3, 31.2]}, "reversed_state's_energy_meV_per_formula_unit": {"r²SCAN+rVV10": 2.8, "r²SCAN": 3.0, "PBEsol": 2.8, "LDA": 2.7}, "r²SCAN+rVV10": {"anions'_mean_travel_against_the_cations_A": 1.264, "effective_charge_of_an_anion_over_that_travel_e": -2.98, "images": {"charge_switched_uC_per_cm2": [0.0, 7.0, 18.7, 38.0, 64.8, 96.5, 130.5, 167.2, 200.2, 227.2, 245.9, 257.4, 264.4], "energy_meV_per_formula_unit": [0.0, 21.4, 77.7, 162.4, 265.6, 352.1, 385.2, 347.2, 254.9, 153.1, 73.7, 22.1, 2.8], "largest_force_left_eV_per_A": 0.08}}, "top": {"r²SCAN+rVV10": {"a_A": 3.312, "c_A": 4.7, "c_over_a": 1.419, "mean_u": 0.4987, "least_and_most_buckling_of_a_column_A": [0.0, 0.02], "volume_per_cation_site_A3": 22.32, "by_element": {"Ga": {"coordination": 3.6, "bond_A": 1.941, "bader_charge_e": 1.7}, "Li": {"coordination": 3.6, "bond_A": 2.028, "bader_charge_e": 0.88}, "Ta": {"coordination": 4.2, "bond_A": 1.977, "bader_charge_e": 2.57}, "N": {"coordination": 3.6, "bond_A": 1.946, "bader_charge_e": -1.7}}}, "gap_eV": {"r²SCAN+rVV10": 1.74, "HSE06": 2.56}}}}, "lowest_free_path_found": {"search": "PET-MAD relaxed 10 paths, towards 1 reversed state. The one that was kept, by its r²SCAN+rVV10 top, began as the route by the layered hexagonal structure, taken by single columns. It has 19 high summits in PET-MAD, of which r²SCAN+rVV10 refined 2.", "barrier_meV_per_formula_unit": {"r²SCAN+rVV10": 106.2, "r²SCAN": 99.7, "PBEsol": 99.2, "LDA": 106.5, "HSE06": 95.5}, "r²SCAN+rVV10": {"barrier_eV_per_cell": 5.1, "barrier_over_the_lowest_uniform_one": 0.28, "columns_at_the_top": {"under a fifth of the way": 15, "on their way": 2, "over four fifths of the way": 7}}, "top": {"r²SCAN+rVV10": {"a_A": 3.207, "c_A": 5.264, "c_over_a": 1.641, "mean_u": 0.4619, "least_and_most_buckling_of_a_column_A": [-0.71, 0.69], "volume_per_cation_site_A3": 23.45, "by_element": {"Ga": {"coordination": 3.9, "bond_A": 1.939, "bader_charge_e": 1.67}, "Li": {"coordination": 3.4, "bond_A": 2.008, "bader_charge_e": 0.88}, "Ta": {"coordination": 4.0, "bond_A": 1.945, "bader_charge_e": 2.52}, "N": {"coordination": 3.9, "bond_A": 1.943, "bader_charge_e": -1.67}}}, "gap_eV": {"r²SCAN+rVV10": 2.0, "HSE06": 2.87}}}, "changes": {"from": "GaN, stress-free", "the barrier to uniform reversal by the layered hexagonal structure, in meV per formula unit": {"r²SCAN+rVV10": -105.4, "r²SCAN": -104.1, "PBEsol": -103.1, "LDA": -109.2, "HSE06": -104.0, "methods_agree_on_the_sign": "yes"}, "the barrier on the lowest free path found, in meV per formula unit": {"r²SCAN+rVV10": -20.0, "r²SCAN": -20.3, "PBEsol": -19.3, "LDA": -20.1, "HSE06": -20.9, "methods_agree_on_the_sign": "yes"}, "the polarisation that reverses by the layered hexagonal structure, in μC/cm²": {"r²SCAN+rVV10": -2.0, "r²SCAN": -1.9, "PBEsol": -1.9, "LDA": -2.1, "methods_agree_on_the_sign": "yes"}}, "r²SCAN+rVV10_structure_at_the_top_by_the_layered_hexagonal_structure": {"cell_A": [[9.936, 0.0, 0.0], [0.0, 11.473, 0.0], [0.0, 0.0, 9.4]], "fractional_positions": {"Ga": "0.0043 0.9991 0.9724; 0.1711 0.2450 0.9711; 0.0006 0.1672 0.2182; 0.1677 0.4153 0.2072; 0.9988 0.0003 0.4672; 0.1647 0.2490 0.4686; 0.0003 0.1668 0.7213; 0.1638 0.4135 0.7319; 0.9977 0.5005 0.9727; 0.1643 0.7561 0.9703; 0.0038 0.6661 0.2200; 0.1713 0.9205 0.2407; 0.9950 0.4985 0.4662; 0.1639 0.7517 0.4684; 0.0034 0.6649 0.7192; 0.1694 0.9200 0.6986; 0.3331 0.0010 0.9710; 0.4962 0.2481 0.9458; 0.3368 0.1656 0.2417; 0.4977 0.4111 0.2054; 0.5022 0.2520 0.4926; 0.3328 0.1610 0.6990; 0.3363 0.4984 0.9552; 0.5007 0.7559 0.9570; 0.3302 0.6651 0.2064; 0.4943 0.9217 0.2410; 0.5032 0.7520 0.4820; 0.3298 0.6697 0.7314; 0.4968 0.9229 0.6995; 0.6630 0.9988 0.9731; 0.8321 0.2476 0.9713; 0.6619 0.1677 0.2180; 0.8315 0.4135 0.2165; 0.6689 0.0003 0.4670; 0.8321 0.2481 0.4679; 0.6671 0.1638 0.7212; 0.8378 0.4142 0.7229; 0.6640 0.4976 0.9399; 0.8357 0.7526 0.9595; 0.8347 0.9205 0.2185; 0.6677 0.4971 0.4993; 0.8359 0.7519 0.4804; 0.6697 0.6696 0.7204; 0.8350 0.9212 0.7212", "Li": "0.3331 0.0020 0.4689; 0.4994 0.4138 0.7376", "Ta": "0.3342 0.4999 0.4843; 0.6658 0.6643 0.2193", "N": "0.0016 0.0009 0.2199; 0.1671 0.2508 0.2220; 0.9981 0.1668 0.4679; 0.1628 0.4182 0.4681; 0.0007 0.0009 0.7185; 0.1661 0.2498 0.7163; 0.0009 0.1668 0.9704; 0.1682 0.4173 0.9689; 0.9996 0.4990 0.2163; 0.1682 0.7502 0.2234; 0.9980 0.6641 0.4679; 0.1611 0.9148 0.4682; 0.0009 0.4993 0.7213; 0.1660 0.7514 0.7140; 0.0003 0.6674 0.9699; 0.1661 0.9165 0.9701; 0.3329 0.0019 0.2058; 0.4995 0.2497 0.2211; 0.3336 0.1750 0.4710; 0.5031 0.4200 0.4632; 0.3323 0.9979 0.7337; 0.5005 0.2437 0.7165; 0.3340 0.1676 0.9688; 0.4996 0.4173 0.9759; 0.3325 0.5002 0.2319; 0.4970 0.7489 0.2211; 0.3357 0.6686 0.4686; 0.5060 0.9140 0.4681; 0.3258 0.5038 0.7059; 0.5015 0.7494 0.7164; 0.3336 0.6665 0.9669; 0.5005 0.9157 0.9714; 0.6656 0.9997 0.2205; 0.8321 0.2484 0.2158; 0.6674 0.1665 0.4701; 0.8309 0.4151 0.4654; 0.6680 0.9974 0.7183; 0.8337 0.2497 0.7223; 0.6651 0.1658 0.9678; 0.8306 0.4169 0.9726; 0.6647 0.4986 0.2196; 0.8353 0.7495 0.2183; 0.6695 0.6642 0.4568; 0.8339 0.9153 0.4646; 0.6755 0.5056 0.7202; 0.8354 0.7519 0.7201; 0.6665 0.6663 0.9813; 0.8337 0.9172 0.9737"}}, "run_times": ["one route's r²SCAN+rVV10 relaxations and elastic bands in our DFT code, with starts and steps from PET-MAD (96 atoms): 1,013 s on 8 vCPUs (AMD EPYC 9755).", "a search for paths with PET-MAD, and its r²SCAN+rVV10 saddles in our DFT code, 2 runs (96 atoms): 2,947 to 4,970 s each on 16 vCPUs (AMD EPYC 9755, Intel Xeon 6975P-C).", "r²SCAN+rVV10 single points in our DFT code, with a search for lower electronic states and Bader charges (96 atoms): 1,064 s on 8 vCPUs (AMD EPYC 9755).", "the phases, bands and saddle relaxed again in r²SCAN, in our DFT code, with steps from PET-MAD (96 atoms): 803 s on 8 vCPUs (AMD EPYC 9755).", "r²SCAN single points in our DFT code, with a search for lower electronic states (96 atoms): 381 s on 8 vCPUs (AMD EPYC 9755).", "the phases, bands and saddle relaxed again in PBEsol, in our DFT code, with steps from PET-MAD (96 atoms): 403 s on 8 vCPUs (AMD EPYC 9755).", "PBEsol single points in our DFT code, with a search for lower electronic states (96 atoms): 272 s on 8 vCPUs (AMD EPYC 9755).", "the phases, bands and saddle relaxed again in LDA, in our DFT code, with steps from PET-MAD (96 atoms): 553 s on 8 vCPUs (AMD EPYC 9755).", "LDA single points in our DFT code, with a search for lower electronic states (96 atoms): 278 s on 8 vCPUs (AMD EPYC 9755).", "HSE06 single points in our DFT code, with a search for lower electronic states (96 atoms): 78 s on one H100.", "r²SCAN+rVV10 single points in our DFT code, with a search for lower electronic states and Berry phases (96 atoms): 801 s on 8 vCPUs (AMD EPYC 9755).", "r²SCAN single points in our DFT code, with a search for lower electronic states and Berry phases (96 atoms): 769 s on 8 vCPUs (AMD EPYC 9755).", "PBEsol single points in our DFT code, with a search for lower electronic states and Berry phases (96 atoms): 141 s on 8 vCPUs (AMD EPYC 9755).", "LDA single points in our DFT code, with a search for lower electronic states and Berry phases (96 atoms): 178 s on 8 vCPUs (AMD EPYC 9755)."]}